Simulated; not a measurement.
{"formula": "In5Bi3", "space_group": "Cmmm", "property": "electric field gradients and quadrupole couplings", "method": {"name": "r²SCAN+rVV10", "program": "dft", "known_error": "In our tests on 74 crystals, 83 quadrupole couplings of various elements lay typically 10% from the measured ones, and within 25% four times in five, though small ones can be far off."}, "notes": ["The gradients are for atoms at rest. Vzz is the tensor's principal value of largest size. A coupling is the size of eQVzz/h, for the isotope's tabulated quadrupole moment Q (Stone, IAEA, INDC(NDS)-0833, 2021, and for Bi arXiv:2503.19488). A site's number counts its element's sites in the structure's order. The gradients are calculated with harder PAW data than usual, which can change the gradients at elements other than Bi by about a tenth.", "Spin–orbit coupling is left out, which can move the gradients at and beside In and Bi. In our tests it moved some heavy elements' by next to nothing, and Bi's in Bi₂Se₃ by over half."], "caution": "Some of these results are doubtful; see the notes after them.", "values": {"sites": {"In1": {"Vzz_1e21_V_per_m2": 2.96, "asymmetry": 0.44, "isotope": "115In", "quadrupole_coupling_size_MHz": 55.3, "highest_NQR_line_MHz": 9.08}, "In2": {"Vzz_1e21_V_per_m2": -1.3, "asymmetry": 0.52, "isotope": "115In", "quadrupole_coupling_size_MHz": 24.2, "highest_NQR_line_MHz": 3.95}, "In3": {"Vzz_1e21_V_per_m2": 1.09, "asymmetry": 0.55, "isotope": "115In", "quadrupole_coupling_size_MHz": 20.4, "highest_NQR_line_MHz": 3.32}, "Bi1": {"Vzz_1e21_V_per_m2": -40.9, "asymmetry": 0.05, "Vzz_axis": "along b", "isotope": "209Bi", "quadrupole_coupling_size_MHz": 418, "highest_NQR_line_MHz": 69.6}, "Bi2": {"Vzz_1e21_V_per_m2": -19.6, "asymmetry": 0.79, "Vzz_axis": "along b", "isotope": "209Bi", "quadrupole_coupling_size_MHz": 200, "highest_NQR_line_MHz": 31.6}}}, "structure": {"cell": {"a": 11.429, "b": 11.578, "c": 3.424}, "sites": [["In", "2a", 0, 0, 0], ["In", "4e", 0.25, 0.25, 0], ["In", "4j", 0, 0.2491, 0.5], ["Bi", "2b", 0.5, 0, 0], ["Bi", "4h", 0.2469, 0, 0.5]], "relaxed_in": "r²SCAN+rVV10", "starting_structure": "a calculated one from the Alexandria database"}, "ground_state": {"method": "r²SCAN+rVV10", "program": "dft", "energy_above_hull_meV_per_atom": 109, "magnetic_order": "none"}, "notes_on_the_results": {"notes": ["At Bi2, a coarser mesh of k-points changes the gradient by 7%.", "By Löwdin's projections, Bi1's p orbital along the axis of Vzz holds 1.08 electrons, and the two across it 0.95 each on average; Bi2's p orbital along the axis of Vzz holds 1.05 electrons, and the two across it 0.98 each on average. These counts move charge from anions to cations, so they compare only between sites with like neighbours, and to about 0.03 electron. In our tests an imbalance of under 0.2 electron followed the gradient poorly.", "At In1, In2 and In3, a coarser mesh of k-points may change the gradient by up to a quarter, or by 0.04 × 10²¹ V/m² where it is small.", "The remaining notes are on the crystal's structure and ground state.", "Another structure of this formula, one from the Materials Project in space group I4/mcm, lies 54 meV per atom below the crystal."]}, "run_times": {"this_property": ["r²SCAN+rVV10 single point with electric field gradients, 2 runs (8 atoms, 800 eV cutoff): 25 s (832 k-points) and 35 s (1,700 k-points) on 16 vCPUs (AMD EPYC).", "r²SCAN+rVV10 single point (8 atoms, 360 k-points): 59 s on 4 vCPUs (Intel Xeon).", "Together these used 20 vCPU-minutes."]}}